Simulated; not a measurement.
{"formula": "LaRh3B2", "space_group": "P6/mmm", "property": "shifts of the vibrations at Γ with pressure", "method": {"name": "harmonic modes at Γ, from force constants by perturbation theory in r²SCAN, in cells with 2% less and more volume, with the shape and atoms relaxed", "program": "The DFT code, with our own scripts for the modes and their slopes", "known_error": "In our only test on a metal, Sb, the slope was nearly twice the measured one, while in 14 insulators without moments, half of 62 measured slopes, all under 10 cm⁻¹ per GPa, were met within 0.4."}, "notes": ["A Grüneisen parameter is −d ln ν/d ln V, and a slope is that times the frequency over the bulk modulus, both at zero pressure and 0 K.", "In our tests, two codes' Grüneisen parameters differed by up to 0.15 for lines above 170 cm⁻¹, and mostly by up to 0.4 for those from 90 to 150, and none under 90 was compared. For a line near 90 cm⁻¹ that pressure softens fast, they were −5.9 and −4.4.", "In our tests on 20 non-magnetic metals in r²SCAN, 1.5 times the k-points along each axis changed the highest line's Grüneisen parameter by 3% or less in 18, and by 10 and 14% in the other two.", "The k-points can move a metal's low modes far: in our tests a denser mesh raised one by half in one metal, and made a large imaginary one real in another."], "caution": "Some of these results are doubtful; see the notes after them.", "structure": {"cell": {"a": 5.496, "c": 3.128}, "sites": [["La", "1a", 0, 0, 0], ["Rh", "3g", 0.5, 0, 0.5], ["B", "2c", "1/3", "2/3", 0]], "relaxed_in": "r²SCAN", "starting_structure": "a measured one from the Crystallography Open Database"}, "values": {"highest_mode_slope_cm-1_per_GPa": 6.0, "highest_mode_gruneisen_parameter": 2.29, "least_gruneisen_parameter_of_modes_from_50_cm-1": 1.0, "modes": [{"frequency_cm-1": 108, "symmetry": "A2u", "allowed_in": "infrared", "gruneisen_parameter": 1.3, "slope_cm-1_per_GPa": 0.7, "kinetic_energy_and_motion": "La 70%, Rh 27%"}, {"frequency_cm-1": 110, "symmetry": "E2u", "allowed_in": "neither Raman nor infrared", "gruneisen_parameter": 3.9, "slope_cm-1_per_GPa": 2.1, "kinetic_energy_and_motion": "Rh 100%"}, {"frequency_cm-1": 123, "symmetry": "E1u", "allowed_in": "infrared", "gruneisen_parameter": 2.8, "slope_cm-1_per_GPa": 1.6, "kinetic_energy_and_motion": "La 69%, Rh 31%"}, {"frequency_cm-1": 126, "symmetry": "B1u", "allowed_in": "neither Raman nor infrared", "gruneisen_parameter": 1.0, "slope_cm-1_per_GPa": 0.6, "kinetic_energy_and_motion": "Rh 100%"}, {"frequency_cm-1": 204, "symmetry": "E1u", "allowed_in": "infrared", "gruneisen_parameter": 1.3, "slope_cm-1_per_GPa": 1.3, "kinetic_energy_and_motion": "Rh 73%, B 27%"}, {"frequency_cm-1": 271, "symmetry": "E1u", "allowed_in": "infrared", "gruneisen_parameter": 4.54, "slope_cm-1_per_GPa": 5.9, "kinetic_energy_and_motion": "B 68%, Rh 30%; stretches Rh–B"}, {"frequency_cm-1": 283, "symmetry": "B2u", "allowed_in": "neither Raman nor infrared", "gruneisen_parameter": 1.98, "slope_cm-1_per_GPa": 2.7, "kinetic_energy_and_motion": "Rh 100%"}, {"frequency_cm-1": 416, "symmetry": "A2u", "allowed_in": "infrared", "gruneisen_parameter": 3.56, "slope_cm-1_per_GPa": 7.1, "kinetic_energy_and_motion": "B 93%; stretches Rh–B"}, {"frequency_cm-1": 483, "symmetry": "E2g", "allowed_in": "Raman", "gruneisen_parameter": 1.98, "slope_cm-1_per_GPa": 4.6, "kinetic_energy_and_motion": "B 100%; stretches Rh–B"}, {"frequency_cm-1": 549, "symmetry": "B1g", "allowed_in": "neither Raman nor infrared", "gruneisen_parameter": 2.29, "slope_cm-1_per_GPa": 6.0, "kinetic_energy_and_motion": "B 100%; stretches Rh–B"}], "bulk_modulus_GPa": 209, "percent_change_of_axes_for_1_percent_of_volume": {"a": 0.29, "c": 0.43}}, "ground_state": {"method": "r²SCAN", "program": "dft", "energy_above_hull_meV_per_atom": 20, "magnetic_order": "none"}, "notes_on_the_results": {"notes": ["If it's really a metal, free electrons largely hide the infrared lines.", "A separate calculation of its harmonic spectrum, by frozen waves, found no imaginary mode at its own wavevectors."]}, "run_times": {"this_property": ["r²SCAN relaxation in a fixed cell, 2 runs (6 atoms, 1,296 k-points, 1 step): 12 s each on 4 vCPUs (AMD EPYC).", "r²SCAN relaxation in a fixed cell, 3 runs (6 atoms, 1,296 k-points, 1 step): 6 to 7 s each on 16 vCPUs (AMD EPYC), summing to 19 s.", "r²SCAN DFPT Γ-point phonons with their ground state, 3 runs (6 atoms, 1,296 k-points): 4.7 to 5.0 min each on 16 vCPUs (AMD EPYC), summing to 15 min.", "Together these used 4.0 vCPU-hours."]}}